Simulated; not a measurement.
{"formula": "In2AlSbSe6", "space_group": "C2/c", "property": "effective masses", "method": {"name": "r²SCAN+rVV10 without spin–orbit coupling or phonons, as the bare bands' conductivity masses, averaged over each edge's carriers at 300 K", "program": "The DFT code and BoltzTraP2 26.3.1", "known_error": "In our tests against HSE06 with spin–orbit coupling, r²SCAN's mean masses were 8% off for the electrons of 12 semiconductors and 13% off for the holes of nine, which were mostly too light."}, "notes": ["The layers lie in the bc plane.", "A carrier's mass is the harmonic mean over directions.", "The distance to the next band is the least at one k-point, among the states within 0.1 eV of the edge.", "Spin–orbit coupling on its heavy atoms can change the masses markedly.", "Coordinates of k are in the reciprocal axes of the conventional cell.", "The remaining notes are on the crystal's structure and ground state.", "The gap in r²SCAN+rVV10 is typically 20 to 30% too narrow, by our tests."], "structure": {"cell": {"a": 13.635, "b": 13.638, "c": 7.007, "beta": 112.85}, "sites": [["In", "8f", 0.0867, 0.0935, 0.1236], ["Al", "4e", 0, 0.6721, 0.25], ["Sb", "4e", 0, 0.4201, 0.25], ["Se", "8f", 0.1235, 0.4399, 0.6858], ["Se", "8f", 0.1279, 0.0813, 0.5261], ["Se", "8f", 0.1307, 0.2669, 0.0631]], "relaxed_in": "r²SCAN+rVV10", "starting_structure": "a calculated one from the Alexandria database"}, "values": {"electron_mass_mₑ": 0.46, "electron_masses_by_direction_mₑ": {"along c": 0.31, "along b": 0.33, "normal to the bc plane": 6.0}, "electron_mass_within_layers_mₑ": 0.32, "electron_density_of_states_mass_mₑ": 0.97, "effective_density_of_conduction_states_at_300_K_per_cm3": 2.4e+19, "conduction_bottom_at": "near k = (0.2, 0, 0.01)", "distance_to_the_next_conduction_band_eV": 0.39, "hole_mass_mₑ": 1.3, "hole_masses_by_direction_mₑ": {"at 10° from [10−1]": 0.85, "along b": 1.6, "at 27° from [101]": 2.1}, "hole_mass_within_layers_mₑ": 1.3, "hole_density_of_states_mass_mₑ": 1.9, "effective_density_of_valence_states_at_300_K_per_cm3": 6.8e+19, "valence_top_at": "near k = (0, 0.4, 0)", "distance_to_the_next_valence_band_eV": 0.11}, "ground_state": {"method": "r²SCAN+rVV10", "program": "dft", "energy_above_hull_meV_per_atom": 85, "magnetic_order": "none"}, "run_times": {"this_property": ["r²SCAN+rVV10 single point with band energies, 6 runs (20 atoms, 18 k-points): from 17 s (bands at 30 k-points) to 81 s (bands at 320 k-points) on 16 vCPUs, summing to 5.2 min.", "r²SCAN+rVV10 single point with band energies (20 atoms, 18 k-points, bands at 2 k-points): 18 s on 4 vCPUs (AMD EPYC).", "BoltzTraP2, band interpolation and Boltzmann transport (20 atoms, 5 bands, 709 irreducible k-points): 17 s on 4 vCPUs (AMD EPYC).", "Together these used 86 vCPU-minutes."]}}